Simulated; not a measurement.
{"subject": "Diffusion of one P adatom on monolayer MoSe₂", "series": ["Adatoms on monolayer MoSe₂, in which the adatom changes", "P adatoms on free-standing monolayers, in which the monolayer changes"], "substrate": "The cell has Mo₁₆Se₃₂ and one adatom, in 13.22 × 13.22 Å at 60°, and is 18.8 Å high. The sheet is free-standing, with no atom held, and its unstrained r²SCAN+rVV10 lattice constant is 3.304 Å. The clean slab was relaxed in each semilocal method, also from one random shake, which found nothing lower by over 0.02 eV.", "method": {"r²SCAN+rVV10": "Plane-wave PAW in the DFT code, with a cutoff of 450 eV (the middle of a smooth one), 2 × 2 k-points centred on Γ, Gaussian smearing of 0.01 eV extrapolated to zero, and a dipole correction. Spin is collinear, with a free moment. Each site and saddle is converged to 0.03 eV/Å on DFT's own forces, and each saddle's DFT curvature along its path is negative or nearly zero, unless a doubt says otherwise. Forces had an SCF tolerance of 1e-6 eV an atom, which is looser than the default. Each energy had the default, and the program's search for lower electronic states.", "rev-vdW-DF2": "Converged in the same way at its own lattice constant (-0.0%), with a cutoff of 420 eV. Its points began at r²SCAN+rVV10's, and it had no search of its own for other sites or paths.", "PBEsol": "Converged in the same way at its own lattice constant (-1.1%), with a cutoff of 420 eV. Its points began at r²SCAN+rVV10's, and it had no search of its own for other sites or paths.", "HSE06+D3(BJ)": "Single points on r²SCAN+rVV10's structures, at 420 eV, with the search for lower electronic states. D3 has its published weights, under which its coefficients can jump along a path, so the barriers are HSE06's without it. Only each route's highest saddle was repeated.", "search": "The learned potential PET-MAD-S v1.6.0, corrected to this case's 34 r²SCAN+rVV10 points, proposed the structures. From 7 unlike places it found 1 site and traced 1 path between sites. Exchange with the surface's atoms isn't covered. Every energy here is DFT's, but which sites a saddle joins, and the stability of each point in other directions, rest on that corrected potential.", "left_out": "The energies have no zero-point or thermal part, and no spin–orbit coupling. The cell is neutral, and the surface has no defects but those named."}, "known_errors": ["Against 87 measured barriers on flat faces, mostly of metals, r²SCAN+rVV10's median error is 26% (0.08 eV), more often too high than too low, which misses our mark of 20%. Between cases that share an adatom or a substrate and differ by over 0.1 eV, it has the right order in 169 of 186 pairs, with a mean error of 47% of the mean difference. The measurements have errors too, and those of different laboratories sometimes differ severalfold. Only 9 of them aren't on metals (Ge(001), Si(001), TiO2(110), graphene), and there the median error is 31% (0.09 eV), or 26% in PBEsol.", "Against 26 measured adsorption energies of metal atoms, nearly all on metals, r²SCAN+rVV10's median error is 26% (0.53 eV; always guessing the measured median gives 15%), and it binds too strongly in 21. That misses our mark of 10%.", "A harder search from other starts, begun on another potential, was made for 10 random cases of this sort. It changed 1 of 8 barriers by over 0.03 eV (+0.03 eV), and 1 more had a value in only one of the searches. Rearranged structures are only met by chance, and it met one over 0.1 eV below the usual search's lowest in none of those cases. In one its lowest site was 0.4 eV (15%) higher.", "In 5 random cases on sheets, a wider cell changed barriers by a mean of 0.01 eV (2% of their mean size) and at most 0.02 eV, and adsorption energies by a mean of 0.03 eV (1% of their mean size) and at most 0.08 eV. In 1 case the larger cell gave no barrier."], "meanings": "An adsorption energy is from the clean slab and the free atom, and is negative where the atom binds. A barrier for hopping is the highest saddle on the lowest route that was found from the adatom's lowest site to a copy of it, less that site's energy. A structure counts as rearranged, and not as a site, if an atom of the slab has left its place, or if the adatom lies over 2 Å below where it would touch the slab from above (by covalent radii).", "energies_eV": {"barrier for hopping, in the easiest direction": {"r²SCAN+rVV10": 0.49, "rev-vdW-DF2": 0.355, "PBEsol": 0.233, "HSE06": 0.472}, "adsorption energy": {"r²SCAN+rVV10": -0.524, "rev-vdW-DF2": -0.677, "PBEsol": -0.788, "HSE06+D3(BJ)": -0.669}}, "agreement_between_methods": ["The barrier for hopping spans 0.257 eV among these 4 methods, or 66% of their mean size.", "The adsorption energy spans 0.264 eV among these 4 methods, or 40% of their mean size.", "They agree on the sign of each energy that more than one of them gives."], "rates_per_second": {"about": "At 25, 100, 250 and 400 °C, for crossing one copy of that saddle from the site that its barrier counts from, by transition-state theory with no tunnelling or recrossing. Every method takes r²SCAN+rVV10's prefactors, which treat the adatom alone, on a held slab, as a quantum harmonic oscillator. The prefactors haven't been checked against measurements, and an error of 0.1 eV in a barrier changes a rate 49-fold at 25 °C and 5.6-fold at 400 °C.", "hopping, in the easiest direction": {"prefactor": "1.2e12, 1.2e12, 1.2e12, 1.2e12 (from vibrations of 1.8, 2.2 and 10.3 THz at the site, and 4.2 and 8.4 THz across the saddle)", "r²SCAN+rVV10": "6.5e3, 3.0e5, 2.3e7, 2.6e8", "rev-vdW-DF2": "1.2e6, 2.0e7, 4.7e8, 2.7e9", "PBEsol": "1.4e8, 8.8e8, 7.0e9, 2.2e10", "HSE06": "1.3e4, 5.2e5, 3.5e7, 3.6e8", "fastest_over_slowest": "2.2e4, 3.0e3, 3.0e2, 84"}}, "routes_in_r²SCAN+rVV10": {"barrier for hopping, in the easiest direction": "Routes of this height span the whole plane. On the corrected potential one of them has 1 move, of 3.3 Å, and advances by (3.3, 0.0) Å."}, "sites_and_saddles_in_r²SCAN+rVV10": {"lowest site": {"place": "the site above Se", "nearest_neighbours_A": "1 Se at 2.17", "height_over_the_clean_slab's_outermost_atom_A": 2.12, "most_displaced_atom_of_the_slab": "Mo, by 0.05 Å", "adatom's_Bader_charge_e": 0.08, "adatom's_Hirshfeld_moment_muB": 0.8, "cell's_moment_muB": 1.0, "highest_filled_and_lowest_empty_level_at_the_sampled_k_points_from_the_vacuum_eV": {"r²SCAN+rVV10": [-5.12, -4.5], "HSE06+D3(BJ)": [-5.32, -4.22]}, "atoms_around_the_adatom_A": "P 0.00 0.00 0.00; Se 0.12 0.05 -2.16; Se -3.21 0.05 -2.11; Se -1.55 -2.82 -2.11; Se -1.54 2.91 -2.11; Se 1.77 -2.81 -2.11; Se 1.76 2.92 -2.11; Se 3.42 0.04 -2.12; Mo -1.58 -0.92 -3.77"}, "saddle of the hop": {"energy_over_the_lowest_site_eV": 0.49, "place": "0.9 Å from a hexagon's centre", "nearest_neighbours_A": "2 Se at 2.33", "height_over_the_clean_slab's_outermost_atom_A": 1.77, "most_displaced_atom_of_the_slab": "Se, by 0.10 Å", "adatom's_Bader_charge_e": 0.06, "adatom's_Hirshfeld_moment_muB": 0.28, "cell's_moment_muB": 1.0, "highest_filled_and_lowest_empty_level_at_the_sampled_k_points_from_the_vacuum_eV": {"r²SCAN+rVV10": [-4.84, -4.3], "HSE06+D3(BJ)": [-4.96, -4.09]}, "adatom's_rough_share_of_the_motion_along_the_path": 0.86, "atoms_around_the_adatom_A": "P 0.00 0.00 0.00; Se -1.58 -0.05 -1.71; Se 1.58 -0.05 -1.71; Se 0.00 2.82 -1.77; Se 0.00 -2.97 -1.79; Mo 0.00 -1.08 -3.44"}}, "clean_surface": {"band_edges_on_a_Γ_centred_3x3_mesh_from_the_vacuum_eV": {"r²SCAN+rVV10": [-5.58, -4.01], "HSE06+D3(BJ)": [-5.72, -3.81]}, "the_same_at_the_k_points_of_the_adatom's_runs,_which_can_miss_the_edges": {"r²SCAN+rVV10": [-5.69, -3.86], "HSE06+D3(BJ)": [-5.86, -3.64]}}, "free_atom": {"moment_muB": {"r²SCAN+rVV10": 3.0, "rev-vdW-DF2": 3.0, "PBEsol": 3.0, "HSE06+D3(BJ)": 3.0}}, "run_times": ["r²SCAN+rVV10 scan of a sheet's lattice constant in the DFT code (3 atoms): 17 s on 8 vCPUs (AMD EPYC).", "r²SCAN+rVV10 relaxation of a clean slab (48 atoms): 177 s on 16 vCPUs (AMD EPYC).", "search for sites and paths on the learned potential PET-MAD-S v1.6.0 (49 atoms): 108 s on 8 vCPUs (AMD EPYC).", "r²SCAN+rVV10 single points that steer the search in the DFT code, 4 runs (49 atoms): 16 to 30 s each on one H100.", "search for sites and paths on the learned potential PET-MAD-S v1.6.0, corrected to the DFT points so far, 3 runs (49 atoms): 59 to 114 s each on 8 vCPUs (Intel Xeon).", "r²SCAN+rVV10 points that settle a minimum, and its search for lower states, in the DFT code (49 atoms): 66 s on one H100.", "r²SCAN+rVV10 points that settle a saddle, and its search for lower states, in the DFT code, 2 runs (49 atoms): 75 to 85 s each on one H100.", "r²SCAN+rVV10 single point of a clean slab, with the search for lower states, in the DFT code (48 atoms): 176 s on 16 vCPUs (AMD EPYC).", "r²SCAN+rVV10 states of a free atom in the DFT code (1 atoms): 36 s on 8 vCPUs (AMD EPYC).", "r²SCAN+rVV10 single point of a clean slab, for its band edges, in the DFT code (48 atoms): 9 s on one H200.", "r²SCAN+rVV10 single points for the adatom's vibrations in the DFT code, 2 runs (49 atoms): 27 to 31 s each on one H100.", "rev-vdW-DF2 scan of a sheet's lattice constant in the DFT code (3 atoms): 22 s on 8 vCPUs (AMD EPYC).", "rev-vdW-DF2 relaxation of a clean slab, 2 runs (48 atoms): 13 to 74 s each on 16 vCPUs (AMD EPYC).", "rev-vdW-DF2 single point of a clean slab, with the search for lower states, in the DFT code (48 atoms): 49 s on 16 vCPUs (AMD EPYC).", "rev-vdW-DF2 states of a free atom in the DFT code (1 atoms): 26 s on 8 vCPUs (AMD EPYC).", "rev-vdW-DF2 points that settle a minimum, and its search for lower states, in the DFT code (49 atoms): 63 s on one H100.", "rev-vdW-DF2 points that settle a saddle, and its search for lower states, in the DFT code (49 atoms): 54 s on one H100.", "PBEsol scan of a sheet's lattice constant in the DFT code (3 atoms): 14 s on 8 vCPUs (AMD EPYC).", "PBEsol relaxation of a clean slab, 2 runs (48 atoms): 9 to 67 s each on 16 vCPUs (AMD EPYC).", "PBEsol single point of a clean slab, with the search for lower states, in the DFT code (48 atoms): 39 s on 16 vCPUs (AMD EPYC).", "PBEsol states of a free atom in the DFT code (1 atoms): 12 s on 8 vCPUs (AMD EPYC).", "PBEsol points that settle a minimum, and its search for lower states, in the DFT code (49 atoms): 91 s on one H100.", "PBEsol points that settle a saddle, and its search for lower states, in the DFT code (49 atoms): 50 s on one H100.", "HSE06+D3(BJ) single point of a clean slab, with the search for lower states, in the DFT code (48 atoms): 41 s on one H200.", "HSE06+D3(BJ) states of a free atom in the DFT code (1 atoms): 20 s on 8 vCPUs (AMD EPYC).", "HSE06+D3(BJ) single point of a clean slab, for its band edges, in the DFT code (48 atoms): 15 s on one H200.", "HSE06+D3(BJ) single points, with the search for lower states, in the DFT code (49 atoms): 120 s on one H100."]}